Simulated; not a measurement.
{"formula": "NiCO3", "space_group": "R-3c", "property": "the elastic constants, and the bulk, shear and Young's moduli, in a hybrid", "method": {"name": "small strains in a hybrid, starting from the crystal as relaxed in B3LYP", "program": "dft", "run_in": "B3LYP", "as_run": ["The DFT code strained the relaxed crystal in B3LYP. Its stresses aren't corrected for its coarse k-mesh, since r²SCAN may not hold this insulator's state."], "by_quantity": ["bulk modulus: B3LYP, Hill's mean"], "in_general": "The crystal is strained slightly along each independent direction, in the hybrid that relaxed it and its own magnetic order. Each cell's atoms are relaxed on a coarse k-mesh, and r²SCAN's change of stress on a fine one corrects for that, except in a magnetic or correlated insulator, or where a strain nearly closes r²SCAN's gap. The moduli are Hill's means at 0 K. The DFT code relaxes the crystal and each strained cell's atoms, and gives the stresses. Our own scripts combine them and fit the constants."}, "caution": "Some of these results are doubtful; see the notes after them.", "structure": {"cell": {"a": 4.635, "c": 14.975}, "sites": [["Ni", "6b", 0, 0, 0], ["C", "6a", 0, 0, 0.25], ["O", "18e", 0.2768, 0, 0.25]], "relaxed_in": "B3LYP", "starting_structure": "a measured one from the Crystallography Open Database"}, "values": {"bulk_modulus_in_GPa": 131, "shear_modulus_in_GPa": 71, "Young's_modulus_in_GPa": 181}, "notes_on_the_results": {"notes": ["The DFT code strained the relaxed crystal in B3LYP. Its stresses aren't corrected for its coarse k-mesh, since r²SCAN may not hold this insulator's state.", "Elastic constants in GPa (atoms relaxed under strains of about 1%, x along a and y in the plane of a and b): C₁₁ = 284, C₁₂ = 96.4, C₁₃ = 74.8, C₃₃ = 167, C₄₄ = 58.7, C₁₄ = 16.0.", "A polycrystal, by Hill's mean: bulk modulus 131 GPa, shear modulus 71.2 GPa, Young's modulus 181 GPa, Poisson's ratio 0.27."]}, "run_times": {"this_calculation": ["B3LYP relaxation in a fixed cell for the elastic constants, 5 runs (10 atoms, 50 k-points, spin-polarised): from 10 s (2 steps) to 47 s (4 steps) on 16 vCPUs, summing to 2.2 min."]}}